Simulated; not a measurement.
{"formula": "CaTe3O8", "space_group": "C2/c", "property": "point defect", "of": {"defect": "Cl on O's site", "site": ["O", "8f", 0.0989, 0.2415, 0.118]}, "method": {"name": "r²SCAN supercell at one k-point, searched from several starting structures in PBEsol, corrected for its size, and set against HSE06's band edges", "program": "VASP 6.6.1, with our DFT code for the band edges and the permittivity, and pydefect 0.10.1 for the correction", "known_error": "Twenty donors' levels were 0.15 eV from measured ones on average, but the seven deeper than 0.1 eV were 0.4 off and the worst 1.4; formation energies were 0.5 eV off for Schottky and Frenkel pairs, nearly all in halides, and a like calculation of neutral oxygen vacancies was 0.8 eV off."}, "notes": ["Cl₂ and O₂ are taken as no richer than at 1000 K and 1 bar, and all else is at 0 K.", "The remaining notes are on the crystal's structure and ground state.", "The gap in r²SCAN is typically 20 to 30% too narrow, by our tests."], "caution": "Some of these results are doubtful; see the notes after them.", "structure": {"cell": {"a": 12.58, "b": 5.693, "c": 10.031, "beta": 115.74}, "sites": [["Ca", "4e", 0, 0.4382, 0.25], ["Te", "4a", 0, 0, 0], ["Te", "8f", 0.2161, 0.0881, 0.858], ["O", "8f", 0.0804, 0.2181, 0.6619], ["O", "8f", 0.0989, 0.2415, 0.118], ["O", "8f", 0.1047, 0.0917, 0.4078], ["O", "8f", 0.1842, 0.3954, 0.9104]], "relaxed_in": "r²SCAN", "starting_structure": "a measured one from the Crystallography Open Database"}, "values": {"host_band_gap_eV": 3.7, "stable_charges": [1, -1], "transition_levels": [{"charges": "+1/-1", "above_valence_band_eV": 2.46, "below_conduction_band_eV": 1.23}], "formation_energy_with_fermi_level_at_valence_band_top_eV": {"+1": 0.08, "0": 2.75, "-1": 5.01}, "formation_energy_with_fermi_level_in_mid_gap_eV": 1.93, "growth_for_these_energies": {"favours_the_defect": "most", "chemical_potentials_from_elements_at_0_K_eV": {"Cl": -1.2, "O": -1.23}, "in_equilibrium_with": ["Cl₂ gas at 1000 K and 1 bar", "solid TeO₂ from the Materials Project", "solid CaTe₂O₅ from the Materials Project"]}, "capture_of_a_carrier": {"charge_before": -1, "captures": "hole", "zero_phonon_line_eV": 2.27, "relaxation_energy_eV": 1.06, "mean_phonon_energy_meV": 54, "huang_rhys_factor": 19.5, "classical_barrier_to_nonradiative_capture_eV": 0.34, "emission_peak_if_radiative_eV": 1.21, "emission_width_at_300_K_eV": 0.64}}, "ground_state": {"method": "r²SCAN", "program": "our DFT code", "energy_above_hull_meV_per_atom": 0, "magnetic_order": "none"}, "notes_on_the_results": {"notes": ["Charges from +1 to −1 were calculated, in a supercell of 72 atoms whose images lie 10.0 Å apart. There, at one mean-value k-point, away from Γ, VASP relaxed twelve defect structures with PBEsol, and then, with r²SCAN, the best at each charge that the defect held. A relaxation stops, often at its first step in the second functional, once it is predicted to gain under 4 meV more in the first or 8 meV in the second, and that gain is counted. One that runs out of steps may have up to 50 meV left. The size correction (after Kumagai and Oba) uses a static permittivity of 12 to 32 by axis. Of three sites it is on the one that is lowest at a charge of +1, by 0.21 and 0.40 eV in PBEsol. Its other charges were started only there, and on another site its levels may differ. Of the four sites that O has, only three were calculated.", "Aligned by the mean electrostatic potential, HSE06's valence-band top lies 0.53 eV below r²SCAN's, and its conduction-band bottom 0.30 eV above r²SCAN's, whose gap is 2.87 eV with the supercell's settings. These values leave out spin–orbit coupling, which narrows the ground state's gap by 0.04 eV. Unless it is said below, a deep level stays put while those edges move, so its depth changes by that edge's shift.", "The level (+1/−1) takes more than one electron at once (negative U), and there the charge 0 lies 0.20 eV higher.", "At a charge of +1, it has 2 Te at 2.39 to 2.71 Å, 1 Ca at 2.66 Å and 3 O at 2.75 to 2.79 Å, where O had 2 Te at 1.89 to 2.43 Å, 1 Ca at 2.45 Å and 2 O at 2.60 to 2.74 Å, and lies 0.5 Å off the site. At a charge of −1, it has 2 Te at 2.54 to 2.65 Å, 1 Ca at 2.62 Å and 4 O at 2.79 to 2.95 Å, where O had 2 Te at 1.89 to 2.43 Å, 1 Ca at 2.45 Å and 3 O at 2.60 to 2.86 Å, and lies 0.4 Å off the site.", "At a charge of −1 the defect can capture a hole from the valence-band top, which frees 2.27 eV. The atoms then move, by 3.2 amu^½ Å in mass-weighted distance, and give 1.06 eV to phonons, so the emission peaks at 1.21 eV. Of that relaxation, 0.29 eV is the correction for the cell's size, mostly for the ions' polarisation beyond it. The motion and its forces are only those within the cell. By the forces that set off that motion, the phonons' mean energy is 54 meV, and so the Huang–Rhys factor is 20. That makes the band 0.56 eV wide at half its height in the cold, and 0.64 eV at 300 K. The two states' parabolas cross 0.34 eV up, which is the classical barrier to capture without light. Any error in HSE06's gap passes into these energies. This capture is at the level (0/−1), 2.27 eV above the valence-band top and 1.43 eV below the conduction-band bottom. That isn't among the levels above, since the state at a charge of 0 misses being stable by 0.20 eV where it comes nearest. In that state, with one unpaired electron and 60% of the atoms' spin on one Te, two O and one Cl, it has 2 Te at 2.52 to 2.65 Å, 1 Ca at 2.61 Å and 4 O at 2.74 to 2.98 Å, where O had 2 Te at 1.89 to 2.43 Å, 1 Ca at 2.45 Å and 3 O at 2.60 to 2.86 Å, and lies 0.5 Å off the site. Stiff modes rule the phonons' mean energy, so the Huang–Rhys factor is a lower bound. The hole is taken from its band's edge, though by this method it first traps itself in this crystal, by 0.41 eV, which would lower the zero-phonon line by as much. In our tests in GaN, this method's emission peaks were 0.15 to 0.9 eV too low.", "Only the nearest neighbours are listed, so longer bonds may be left out. HSE06 often makes so wide a gap too narrow, by a few tenths of an eV or, in the widest, by over 2 eV, so levels may lie further from one edge or both than is given, and one just inside the true gap may be missed. The edges' error also passes into the formation energies of charged states, and of those with a shallow or localised carrier.", "The remaining notes are on the crystal's structure and ground state.", "An estimate puts this formula's other structure higher. It rests on a stored DFT result in our DFT code's r²SCAN+rVV10, shifted by a fit to the scale of our DFT code's r²SCAN. Only the shift depends on a structure that a learned potential relaxed."]}, "run_times": {"this_property": ["Our DFT code, r²SCAN single point (24 atoms, 30 k-points): 16 s on 4 vCPUs (Intel Xeon).", "Our DFT code, HSE06 single point with band energies (24 atoms, 30 k-points, bands at 7 k-points): 4.0 min on 16 vCPUs (AMD EPYC).", "Our DFT code, r²SCAN single point with band energies (24 atoms, 60 k-points, bands at 4 k-points): 22 s on 4 vCPUs (AMD EPYC).", "Our DFT code, r²SCAN DFPT Γ-point phonons, permittivity and Born charges with their ground state (24 atoms, 30 k-points, further k-points of its own for the field's response): 2.4 min on 4 vCPUs (Intel Xeon 6975P-C).", "pydefect, finite-size charge corrections, 12 runs: 2 to 3 s each on 4 vCPUs, summing to 26 s.", "Its runs, timed or not, include those on the perfect crystal, and any on an element, but not those behind its hull of competing phases."]}}